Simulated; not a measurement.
{"formula": "CdSb6S8I4", "space_group": "P-1", "property": "refractive index and optical absorption", "method": {"name": "r²SCAN+rVV10 by independent particles, moved to HSE06's gap, without excitons, local fields, phonons or spin–orbit coupling", "program": "dft", "known_error": "In our tests on 54 crystals with direct gaps over 1.2 eV, it missed the refractive index measured below the gap by 3% on average, while Abbe numbers were about a quarter too high, and absorption near the edge was often only half the measured."}, "notes": ["Local fields would lower the index and the absorption most for light polarised perpendicular to its layers. In our tests on four layered semiconductors, that index less the one within the layers was 0.2 to 0.6 too high, so a large birefringence may be half the real one, and a small one many times too small or of the wrong sign. If p, d or f levels of Sb and I form a band edge, spin–orbit coupling mixes them, which can brighten a weak or forbidden transition, though not one that parity forbids, and can shrink the spread between polarisations.", "The onsets share the error of HSE06's gap. In our tests on 150 semiconductors to which it gave 1 to 4 eV, HSE06 missed the measured gap by 0.3 eV on average, and was up to about 1 eV too narrow in ionic ones.", "Coordinates of k are in the reciprocal axes of the conventional cell.", "The remaining notes are on the crystal's structure and ground state.", "The gap in r²SCAN+rVV10 is typically 20 to 30% too narrow, by our tests.", "With spin–orbit coupling a gap in r²SCAN+rVV10 is usually too narrow, so it needn't be nearer the real one than the gap without."], "caution": "Some of these results are doubtful; see the notes after them.", "values": {"refractive_index_at_long_wavelengths": 2.93, "electronic_permittivity": 8.58, "refractive_index_at_589_nm": 3.34, "refractive_index_at_589_nm_by_polarisation": {"at 51° from a": 2.98, "at 49° from a": 3.4, "at 38° from c": 3.61}, "birefringence_at_long_wavelengths": 0.419, "birefringence_at_589_nm": 0.627, "abbe_number": null, "onset_of_direct_absorption_at_1_per_μm_eV": 2.46, "onset_above_band_gap_eV": 0.32, "onset_of_direct_absorption_at_10_per_μm_eV": 2.74, "direct_absorption_at_589_nm_per_μm": 0, "efficiency_of_an_ideal_solar_cell_0.5_μm_thick_by_direct_absorption_percent": 12.0}, "structure": {"cell": {"a": 7.324, "b": 8.867, "c": 8.924, "alpha": 90.83, "beta": 71.47, "gamma": 84.34}, "sites": [["Cd", "1a", 0, 0, 0], ["Sb", "2i", 0.2197, 0.706, 0.2151], ["Sb", "2i", 0.2411, 0.0689, 0.5627], ["Sb", "2i", 0.248, 0.3572, 0.8528], ["S", "2i", 0.0844, 0.689, 0.9815], ["S", "2i", 0.0881, 0.9895, 0.2763], ["S", "2i", 0.0963, 0.3565, 0.6106], ["S", "2i", 0.341, 0.072, 0.8112], ["I", "2i", 0.348, 0.7148, 0.541], ["I", "2i", 0.349, 0.3343, 0.1557]], "relaxed_in": "r²SCAN+rVV10", "starting_structure": "a measured one from the Crystallography Open Database"}, "ground_state": {"method": "r²SCAN+rVV10", "program": "dft", "energy_above_hull_meV_per_atom": 0, "magnetic_order": "none"}, "notes_on_the_results": {"notes": ["Every transition is moved up by 0.41 eV, which makes the least direct gap 2.25 eV, as in HSE06. The band gap in HSE06 is 2.14 eV, and without phonons nothing is absorbed between the two.", "The transition across r²SCAN+rVV10's least direct gap, at a point near k = (0, 0.48, 0.46), is weak: its Kane energy 2|p|²/m is 0.11 eV, as a mean over polarisations. The first transition at that point whose mean Kane energy is 1 eV or more lies 0.20 eV higher.", "Some polarisation reaches 1 per μm at 2.42 eV, and at 2.59 eV all of them do, a spread of 0.17 eV. The first polarisation lies at 31° from c and the last at 40° from a, 86° apart.", "Up to 9 eV, the mean ε₂, smoothed, has a peak of 15 at 4.0 eV.", "The mean index rises by 0.5506 from 656 to 486 nm, for an Abbe number of 4.3, which doesn't count, since the crystal absorbs at or near those wavelengths.", "Sunlight (AM1.5G) offers 11.7 mA/cm² above the band gap of 2.14 eV, of which a film 500 nm thick on a mirror, with no reflection at its front, absorbs 7.1 by direct transitions. With only the radiative loss of a perfect absorber with that gap, a film's efficiency would be 12.0%.", "Spin–orbit coupling, which is left out, narrows the least direct gap by 0.17 eV, and may move the onsets by as much. The absorption at 589 nm could then be much stronger."]}, "run_times": {"this_property": ["HSE06 single point with band energies (19 atoms, 24 k-points, bands at 8 k-points): 50 s on 32 vCPUs (AMD EPYC).", "r²SCAN+rVV10 single point with independent-particle optics, 2 runs (19 atoms, 36 k-points): 43 s (1 k-point for the optics, 36 empty bands) and 4.5 min (97 empty bands) on 16 vCPUs.", "Together these used 1.8 vCPU-hours."]}}